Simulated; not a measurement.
{"formula": "FeAl2", "space_group": "Fddd", "property": "lattice thermal conductivity", "of": {"temperature_K": 300}, "method": {"name": "the phonons' Boltzmann equation with three-phonon, four-phonon and isotope scattering but none by spins, and wave-like tunnelling between branches, on forces from r²SCAN", "program": "The DFT code, phono3py 4.13 and FourPhonon 1.3, with our own scripts for the force constants", "known_error": "In our test of r²SCAN near 300 K on 44 crystals that are bonded in three dimensions, it lay typically 13% above single crystals' measured values and 50% above polycrystals', and one in ten was off by a factor of 2. None of those was a metal or a magnet, or held hydrogen."}, "notes": ["The conductivity is a mean over directions, for the perfect lattice as it is at 0 K, whether or not that survives to this temperature.", "The forces are those of the antiferromagnetic state that was calculated, at 0 K. Heat that the spins carry is left out, and so is their scattering of phonons. That scattering would lower the lattice's part, above all where the spins are disordered. In our test at 300 K, MnF₂, MnO and MnTe, and NiO and Fe₂O₃ with a U, came out at 0.7 to 1.4 times their measured conductivities, but Cr₂O₃ at 3.4 times.", "The strongest bonds set the cubic forces' share, which says little of a loosely held atom.", "The carriers' medians are weighted by the heat that each mode carries, and that of the free path needn't be the product of the other two. These medians follow whichever modes still carry the heat, so more scattering can raise them.", "Branches are counted from the lowest at each wavevector.", "The phonons' mesh has 2,156 wavevectors, and a listed mode's share of the heat is that of all its equivalent wavevectors together. The modes nearest Γ also stand for the longer waves that the mesh misses, so their shares, and those of the lowest frequencies, depend on the mesh.", "Tunnelling between branches is in the conductivity, and is left out of the shares of the heat and of the medians.", "The grains' walls are taken to scatter every phonon. The values by axis within one grain have the bulk crystal's tunnelling.", "The heat capacity and the diffusivity too are the vibrations' alone.", "Wavevectors q are in the reciprocal axes of the conventional cell.", "The remaining notes are on the crystal's structure and ground state.", "r²SCAN puts the magnetic metals Cr, Fe and Co too low in energy beside many of their compounds, so one that has been made can seem unstable, most of all where that element is among its competing phases.", "In an intermetallic compound, boride, carbide or silicide of a transition metal, the gap in r²SCAN can be too wide as well as too narrow.", "r²SCAN can choose the wrong magnetic order, or give one to a crystal that really has none."], "caution": "Some of these results are doubtful; see the notes after them.", "structure": {"origin_choice": 2, "cell": {"a": 4.653, "b": 7.807, "c": 8.612}, "sites": [["Fe", "8a", 0.125, 0.125, 0.125], ["Al", "16f", 0.125, 0.4511, 0.125]], "relaxed_in": "r²SCAN", "starting_structure": "a calculated one from the Alexandria database"}, "values": {"conductivity_W_per_m_K": 15, "conductivity_by_axis_W_per_m_K": {"a": 15, "b": 15, "c": 16}, "isotopically_pure_conductivity_W_per_m_K": 15, "conductivity_in_100_nm_grains_W_per_m_K": 12, "conductivity_by_axis_within_one_100_nm_grain_W_per_m_K": {"a": 12, "b": 11, "c": 12}, "frequency_below_which_heat_is_carried_in_100_nm_grains_cm-1": {"50%": 150, "90%": 306}, "percent_of_heat_by_the_lowest_three_branches_in_100_nm_grains": 63, "lattice_thermal_diffusivity_mm2_per_s": 5.6, "isochoric_heat_capacity_MJ_per_m3_K": 2.72, "heat_carriers": {"median_free_path_nm": 20, "median_speed_km_per_s": 3.7, "median_lifetime_ps": 5.0, "percent_of_heat_capacity_that_carries_half_the_heat": 3.8}, "frequency_below_which_heat_is_carried_cm-1": {"50%": 134, "90%": 270}, "percent_of_heat_by_frequency_cm-1": {"0 to 50": 12, "50 to 100": 24, "100 to 150": 24, "150 to 200": 16, "200 to 250": 12, "250 to 300": 4, "300 to 350": 4, "over 350": 4}, "percent_of_heat_by_branch": {"1": 22, "2": 23, "3": 25, "4": 6, "5": 4, "6": 3, "7 to 18": 17}, "modes_that_carry_the_most_heat": [{"branch": 3, "at": "q = (0, 1/7, 1/7)", "equivalent_wavevectors": 4, "frequency_cm-1": 52, "speed_km_per_s": 6.3, "lifetime_ps": 39, "percent_of_heat": 1.6}, {"branch": 3, "at": "q = (1/11, 1/7, 1/7)", "equivalent_wavevectors": 8, "frequency_cm-1": 68, "speed_km_per_s": 6.5, "lifetime_ps": 17, "percent_of_heat": 1.4}, {"branch": 3, "at": "q = (0, 0, 1/7)", "equivalent_wavevectors": 2, "frequency_cm-1": 44, "speed_km_per_s": 7.9, "lifetime_ps": 36, "percent_of_heat": 1.2}, {"branch": 1, "at": "q = (0, 1/7, 0)", "equivalent_wavevectors": 2, "frequency_cm-1": 20, "speed_km_per_s": 3.3, "lifetime_ps": 170, "percent_of_heat": 1.1}, {"branch": 3, "at": "q = (1/11, 0, 0)", "equivalent_wavevectors": 2, "frequency_cm-1": 49, "speed_km_per_s": 7.3, "lifetime_ps": 30, "percent_of_heat": 1.1}, {"branch": 1, "at": "q = (0, 0, 1/7)", "equivalent_wavevectors": 2, "frequency_cm-1": 18, "speed_km_per_s": 3.1, "lifetime_ps": 190, "percent_of_heat": 1.0}, {"branch": 3, "at": "q = (1/11, 0, 1/7)", "equivalent_wavevectors": 4, "frequency_cm-1": 61, "speed_km_per_s": 6.8, "lifetime_ps": 20, "percent_of_heat": 0.9}, {"branch": 1, "at": "q = (1/11, 1/7, 1/7)", "equivalent_wavevectors": 8, "frequency_cm-1": 46, "speed_km_per_s": 4.3, "lifetime_ps": 22, "percent_of_heat": 0.8}], "heat_capacity_weighted_anharmonic_linewidth_percent_of_frequency": 0.8, "cubic_forces_at_classical_thermal_displacements_percent_of_harmonic": 13, "four_phonon_percent_of_heat_carrying_phonons_scattering": 5, "tunnelling_percent_of_conductivity": 2}, "ground_state": {"method": "r²SCAN", "program": "dft", "energy_above_hull_meV_per_atom": 31, "magnetic_order": "antiferromagnetic"}, "notes_on_the_results": {"notes": ["The force constants were fitted to the forces in 156 randomly displaced supercells, without the long-range forces of Born charges, which couldn't be calculated.", "The conductivity would be 6% higher without four-phonon scattering, and 1% lower in the relaxation-time approximation.", "Our own correction for the longest sound waves, which phono3py's mesh samples poorly, gives 6% of the conductivity.", "By the fitted force constants, the lowest optical mode at Γ is 134 cm⁻¹, with 81% of its kinetic energy on Al and 19% on Fe; and the lowest mode of the waves that double the cell, at the zone-boundary point q = (0, 0, 1), is 90 cm⁻¹, with 63% of its kinetic energy on Al and 37% on Fe.", "A separate calculation of its harmonic spectrum, by frozen waves, found no imaginary mode at its own wavevectors.", "The remaining notes are on the crystal's structure and ground state.", "The crystal lies 31 meV per atom above another structure of this formula, one built by analogy with a form of RuAl₂, in space group I4/mmm."]}, "run_times": {"this_property": ["Drawing of randomly displaced supercells: 1 s on 4 vCPUs (AMD EPYC).", "r²SCAN single point, 106 runs (spin-polarised): from 8 s (24 atoms, 24 k-points) to 58 s (30 atoms, 24 k-points) on 16 vCPUs (AMD EPYC), summing to 27 min.", "r²SCAN single point, 54 runs (spin-polarised): from 17 s (18 atoms, 18 k-points) to 38 s (24 atoms, 18 k-points) on 4 vCPUs (AMD EPYC), summing to 22 min.", "PBEsol+U single point, 9 runs (6 atoms, spin-polarised): from 6 s (5×5×5 k-mesh) to 29 s (1,215 k-points) on 4 vCPUs (AMD EPYC), summing to 1.7 min.", "PBEsol+U search for the lowest filling of the orbitals, 2 runs (6 atoms, 32 k-points, spin-polarised, light settings): 4 to 5 s each on 4 vCPUs (AMD EPYC).", "PBEsol+U relaxation (6 atoms, 8×8×8 k-mesh, spin-polarised, 6 steps): 11 s on 16 vCPUs (AMD EPYC).", "PBEsol+U single point with band energies, 3 runs (6 atoms, 1,215 k-points, spin-polarised): from 19 s (bands at 428 k-points) to 23 s (bands at 705 k-points) on 16 vCPUs (AMD EPYC), summing to 64 s.", "PBEsol+U single point with band energies, 2 runs (6 atoms, 1,215 k-points, spin-polarised): 20 s (bands at 22 k-points) and 22 s (bands at 15 k-points) on 4 vCPUs (AMD EPYC).", "phono3py and FourPhonon, phonon Boltzmann transport with three-phonon scattering and randomly sampled four-phonon processes, after a fit of force constants to given forces (6 atoms, 2,156 three-phonon q-points): 5.5 min on 16 vCPUs (AMD EPYC).", "Together these used 11 vCPU-hours."]}}